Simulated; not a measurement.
{"formula": "KGeSe3", "space_group": "P-1", "property": "relaxed structure and formation energy", "method": {"name": "r²SCAN+rVV10", "program": "dft"}, "notes": ["A learned potential took the relaxation's first steps, and DFT finished it. No distortion of lower symmetry was looked for, except any that an order of spins or orbitals brings, so the crystal may be unstable against one.", "The hull is built from a list of measured and predicted phases of these elements, in the same method. Most of those were relaxed by a learned potential and then loosely by DFT, which in a few left the potential's cell as it was.", "A label such as Se1 counts that element's sites, in the structure's order.", "The formation energy is relative to bcc K, diamond Ge and trigonal Se.", "Our list of phases has no other structure of this formula, so none was compared.", "The gap in r²SCAN+rVV10 is typically 20 to 30% too narrow, by our tests."], "structure": {"cell": {"a": 6.819, "b": 7.328, "c": 7.141, "alpha": 105.04, "beta": 102.71, "gamma": 115.08}, "sites": [["K", "2i", 0.223, 0.3347, 0.1945], ["Ge", "2i", 0.1501, 0.8862, 0.438], ["Se", "2i", 0.2017, 0.6592, 0.6069], ["Se", "2i", 0.2606, 0.2306, 0.7011], ["Se", "2i", 0.2963, 0.8954, 0.1799]], "relaxed_in": "r²SCAN+rVV10", "before_relaxation": {"source": "a calculated one from the Alexandria database", "space_group": "P-1", "cell": {"a": 6.978, "b": 7.418, "c": 7.527, "alpha": 105.17, "beta": 103.87, "gamma": 114.67}, "sites": [["K", "2i", 0.2127, 0.3396, 0.1897], ["Ge", "2i", 0.1511, 0.8898, 0.4431], ["Se", "2i", 0.2041, 0.6585, 0.6002], ["Se", "2i", 0.2582, 0.2298, 0.7038], ["Se", "2i", 0.3016, 0.9098, 0.2006]]}}, "values": {"formation_energy_eV_per_atom": -0.696, "energy_above_hull_meV_per_atom": 18, "cohesive_energy_eV_per_atom": 3.31, "band_gap_eV": 1.6, "gap_is_direct": false, "least_direct_gap_eV": 1.76, "density_g_per_cm3": 4.01, "volume_Å3_per_atom": 28.91, "magnetic_order": "none", "dimensions_of_bonding": 3, "is_polar": false, "nearest_neighbours_Å": {"Ge–Se": 2.28, "K–Se": 3.31}, "neighbours": {"K": "9 Se at 3.31 to 3.96 Å [1 more Se at 4.44 Å]", "Ge": "4 Se at 2.28 to 2.42 Å [GeSe₄ tetrahedron, angles 95 to 118°]", "Se1": "1 Ge at 2.39 Å, 1 Se at 2.49 Å (Ge–Se–Se 94°) and 3 K (1 at 3.35, 1 at 3.50 and 1 at 3.84 Å)", "Se2": "2 Ge at 2.40 and 2.42 Å (85° apart) and 3 K (1 at 3.35, 1 at 3.50 and 1 at 3.86 Å)", "Se3": "1 Ge at 2.28 Å and 3 K (1 at 3.31, 1 at 3.44 and 1 at 3.96 Å)"}, "shortest_distances_of_other_pairs_Å": {"Ge–Ge": 3.27}, "lowest_mixture_of_other_formulas": [{"formula": "K2Ge2Se5", "space_group": "P2_1/c", "share_of_atoms": 0.9, "formation_energy_eV_per_atom": -0.793, "structure_is_from": "the Materials Project"}, {"formula": "Se", "share_of_atoms": 0.1}], "energy_above_that_mixture_meV_per_atom": 18}, "notes_on_the_results": {"notes": ["Through its 4 Se, Ge shares an edge with 1 Ge. That count leaves out K.", "No moments survive from a start with parallel spins.", "The band gap is indirect, from the zone-boundary point k = (0.5, 0, −0.5) to a point near k = (0.06, 0.13, −0.02). The least direct gap lies at a point near k = (0.05, 0.14, −0.04). Here k is in the reciprocal axes of the conventional cell."], "on_the_method": {"known_error": "On compounds with a large volume per atom in our tests, it missed measured formation enthalpies by 0.06 eV per atom and volumes by 1.7% on average. Its competing phases and elements may have used any of our builds. Put on one zero, their energies agreed within 0.13 meV per atom in nine of ten, but about one magnetic run in fifty ended in another state."}}, "run_times": {"relaxation_and_ground_state": ["The learned potential PET-MAD, first guess at the structure, which DFT may not use (10 atoms): 11 s on 4 vCPUs (AMD EPYC).", "r²SCAN+rVV10 single point (10 atoms, 36 k-points, spin-polarised): 10 s on 16 vCPUs (AMD EPYC).", "r²SCAN+rVV10 single point (10 atoms, 150 k-points): 59 s on 4 vCPUs (Intel Xeon Platinum 8375C).", "r²SCAN+rVV10 relaxation (10 atoms, 36 k-points, 9 steps): 21 s on 4 vCPUs (Intel Xeon 6975P-C).", "r²SCAN+rVV10 single point with band energies, 3 runs (10 atoms, 36 k-points): from 14 s (bands at 61 k-points) to 31 s (bands at 154 k-points) on 4 vCPUs, summing to 63 s.", "Together these used 13 vCPU-minutes."]}}